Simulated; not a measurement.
{"title": "A matched pair for the selective deposition of Mo: MoCl₅, with BuCHCH₂ as the inhibitor, on TiN(100) and on Al₂O₃", "precursor": "MoCl₅ [molybdenum pentachloride]", "inhibitor": "BuCHCH₂ [1-hexene]", "series": ["Selective deposition: MoCl₅ [molybdenum pentachloride], after each inhibitor, on two surfaces. The first is bare TiN(100), and the second is amorphous Al₂O₃ with 7.2 OH per nm²"], "method": "Plane-wave PAW DFT, on periodic slabs. Learned potentials quenched any glass and proposed the poses and paths, and r²SCAN+rVV10 refined the lowest, so it gives the structures, bond lengths and charges. The other functionals' energies are single points on those structures, with hybrids only where the slab has a gap. A lower pose or path may exist, and only a few sorts of first reaction were searched. On a layer those were up to three sorts at what is left of the surface, and one attack on the inhibitor.", "known_errors": "Such calculations failed our test of whether they predict a measured selectivity. A kinetic rule, which we fixed beforehand, turned their energies into a call of growth on one surface, on the other, or with no selectivity. It was right for 22 of 50 published cases (44%), where always saying “no selectivity” is right for 25. Of the 25 selective cases it got 6 and had 3 backwards, and it called 9 of the other 25 selective. Where all the functionals agreed it was right for 19 of 38. On 24 further cases it got 11, as does that same guess. This tests the slabs, the energies and that rule together, and says nothing of any one energy's accuracy. The simpler comparisons of rates that are given here weren't tested themselves, and neither they nor the methods' agreement should be read as a forecast of whether or where a film grows. Each surface is one small, ideal patch, which is taken to stay as it is. A rate is that of the most reactive site that was found, however scarce, so a face with few such sites can seem as reactive as one with many. Steps, grain boundaries, dirt, later reactions, the precursor's decomposition in the gas and the growth of nuclei are left out, so a ratio of first steps' rates isn't a film's selectivity. This method's transition states missed our check against measurements: r²SCAN+rVV10 put 18 of 19, mostly of small molecules on silicon and metals, lower against the gas than experiments do, and was off by 0.38 eV on average (76% of their mean size, or 3.7 decades in a rate at 250 °C), and rev-vdW-DF2 by 0.30 eV (59%). A second check judged r²SCAN+rVV10's mean errors by pass marks that we fixed beforehand. Its measurements are mostly of small molecules, and its desorptions mostly of weakly bound ones, near 200 K. The 55 free-energy barriers to desorption from metals were 22% off, mostly too high, which passes, but is no better than guessing one value for all (rev-vdW-DF2 was 30% off, mostly too low, and misses). Without Au and Ag r²SCAN+rVV10's error is 32%, which would miss. The 31 on bare oxides and graphite were 18% off, which passes (rev-vdW-DF2 was 29% off, and misses). The 20 prefactors of desorption were 1.5 decades off, mostly too high, which only just passes, but is no better than guessing one value for all. The 16 free-energy barriers to a first reaction on metals were 26% off, mostly too low, which misses (rev-vdW-DF2 was 26% off, mostly too low, and misses). The 14 free-energy barriers to a layer's decomposition on metals were 51% off, mostly too high, which misses, and is no better than guessing one value for all (rev-vdW-DF2 was 50% off, and misses). The worst was four times too high, in a perfect layer that left its fragments no free site, and 3 more layers gave no value. The 10 chances that a precursor reacts at a collision were 4.2 decades off, too high in 8, which misses, and is no better than guessing one value for all (rev-vdW-DF2 was 4.0 decades off, too high in 8, and misses). About half of those references are our estimates from the dose that saturates a face, whereas the calculation is for its best site. The 12 chances that H₂ or CH₄ reacts at a collision with a metal were 1.6 decades off, too high in 12, which passes (rev-vdW-DF2 was 1.0 decades off, too high in 10, and passes). The 43 full layers' densities were 27% off, which misses. On metals the outcome was right for 42 of 43 molecules that react on heating, and 18 of 27 that leave whole, which misses. Another 5 of its slowest cases hadn't ended. No rate was checked for a precursor of Mo, Ru or Hf, on a native oxide, or for any precursor on a layer. The Al₂O₃ slab isn't in its lowest form. The values here count from the slab as it was prepared, unless they say otherwise.", "definitions": "Energies are electronic ones, in eV, with no zero-point term. A binding energy, a top and a reaction energy count from the surface and the molecule apart, and are negative where they lie lower. A reaction's top is its highest saddle, or what stands in for one, and its products may lie higher still. Its barrier is that top above the whole molecule's bound state, as it's given. No barrier was searched between that state and the gas or a path's start, so the desorption barrier is taken as the binding's size. A reaction's values are those of the site where its path was followed, and its product may lie lower at another. A table of the fastest reaction's rates takes each method's own fastest at each temperature. But on a layer each reaction's way in from the gas was followed too, and gives the top where it's the harder step. A star marks what is bound to the surface, and ·H a molecule or ligand that has taken up a hydrogen.", "rates": {"about": "Rates are by transition-state theory, from each named method's energies on r²SCAN+rVV10's structures, with a value for each temperature. The spread is the range of the methods' logarithms. rev-vdW-DF2 and optB88-vdW are close kin, so their agreement shows little. Gases are ideal, with their translation, rigid rotation, symmetry number and spin. Calculated vibrations are r²SCAN+rVV10's harmonic ones, of the whole molecule and of the surface's light atoms that it engages. A small imaginary one counts as real, and any under 50 cm⁻¹ is raised to that. Estimated vibrations come from a rule of ours, which turns a gas's rigid motions into soft vibrations and is fitted to calculated ones, so their prefactors are only typical ones. On 919 calculated states, most of them outside that fit, it misses the free energy's thermal part by 12% on average (about 13-fold in a rate at 280 °C), and by far more with bulky ligands, so it's shifted to match a like calculated state where there is one. Every site is taken to cover 0.2 nm², to match the calculated one, to ignore its neighbours and to trap each molecule that strikes it while it's empty. Desorption follows from that by detailed balance. “At once” marks a constant over kT/h, about 10¹³ s⁻¹, where this theory fails and no spread is given. A reaction's rate is how fast an unreacted site is converted for good, if that were its only reaction. A product can fall back until its by-product leaves, or until a further step uses it up, which is assumed to take a second. Only the time that a site spends unreacted is counted, so a rate can exceed that step's. An H atom that splits off an arriving molecule on a metal is assumed not to return. The rate includes the wait for a molecule, so it can't exceed the collisions, and methods that all reach that limit may still differ on the barrier. Tunnelling, other conformers and a weakly bound molecule's free gliding are left out, so the spread isn't the whole error. These are single steps on an ideal face, and not rates of growth.", "celsius": [250, 400, 550], "pressures_Pa": {"precursor": 10, "inhibitor": 100}}, "surfaces": {"TiN(100)": {"is": "bare TiN(100)", "work_function_eV": {"r²SCAN+rVV10": 2.79}}, "Al₂O₃": {"is": "amorphous Al₂O₃ with 7.2 OH per nm²", "note": "This is one patch of 1.1 nm² of one glass, whose sites differ from each other and from other patches'.", "its_form_here": "These are the values of another form of the surface, 0.15 eV below the prepared one in r²SCAN+rVV10, to which it relaxed once a molecule was taken off.", "slab's_band_edges_from_the_vacuum_eV": {"r²SCAN+rVV10": {"highest_filled": -6.02, "lowest_empty": -1.62}, "HSE06-D3(BJ)": {"highest_filled": -6.81, "lowest_empty": -1.44}}}}, "precursor_on_the_clean_surfaces": {"TiN(100)": {"cell": "1.16 nm², 104 atoms before the gas, 3×3 k-points and 510 eV", "whole_molecule": {"shortest_distances_Å": {"its Cl to the face's Ti": 2.42, "its Mo to the face's N": 2.23}, "its_most_stretched_bond": "Mo–Cl, by 10%", "bader_charge_of_the_bound_molecule_e": -1.43, "binding_energy_eV": {"r²SCAN+rVV10": -6.57, "rev-vdW-DF2": -5.69, "optB88-vdW": -5.89, "spread": "0.88 eV (13%)"}, "vibrations": "calculated", "desorption": {"log10_prefactor_per_second_at_400_C": 18.9, "log10_rate_constant_per_second": {"r²SCAN+rVV10": [-43.1, -29.3, -20.5], "rev-vdW-DF2": [-34.6, -22.7, -15.1], "optB88-vdW": [-36.6, -24.2, -16.4], "spread": [8.5, 6.6, 5.4]}}}, "fastest_reaction_by_r²SCAN+rVV10_at_400_C": {"equation": "MoCl₅ → MoCl₄* + Cl*", "doubts": ["Some of these results are doubtful; see the notes after them."], "sort": "scission of its Mo–Cl bond", "lengths_at_its_top_Å": {"Mo–Cl, parting": 3.46}, "bader_charge_of_the_gas's_atoms_at_its_end_e": -1.78, "top_eV": {"r²SCAN+rVV10": -5.63, "rev-vdW-DF2": -4.83, "optB88-vdW": -5.07, "spread": "0.80 eV (14%)"}, "reaction_energy_eV": {"r²SCAN+rVV10": -6.79, "rev-vdW-DF2": -5.97, "optB88-vdW": -6.19, "spread": "0.82 eV (12%)"}, "vibrations": "calculated", "log10_prefactor_per_second_at_400_C": 12.8, "notes_on_the_results": {"doubts": ["By r²SCAN+rVV10 at 400 °C its product mostly falls back, so its rate rests on the assumed further step, and would be higher if that is quicker."]}}}}, "inhibitor_on_the_clean_surfaces": {"TiN(100)": {"cell": "1.16 nm², 104 atoms before the gas, 3×3 k-points and 510 eV", "doubts": ["Some of these results are doubtful; see the notes after them."], "whole_molecule": {"shortest_distances_Å": {"its C to the face's Ti": 2.77}, "bader_charge_of_the_bound_molecule_e": -0.1, "binding_energy_eV": {"r²SCAN+rVV10": -0.86, "rev-vdW-DF2": -0.69, "optB88-vdW": -0.86, "spread": "0.17 eV (20%)"}, "vibrations": "calculated", "desorption": {"log10_prefactor_per_second_at_400_C": 17.3, "log10_rate_constant_per_second": {"r²SCAN+rVV10": [10.0, 11.7, 12.7], "rev-vdW-DF2": [11.7, 13.0, "at once"], "optB88-vdW": [10.1, 11.7, 12.7], "spread": [1.7, 1.3, null]}}}, "fastest_reaction_by_r²SCAN+rVV10_at_400_C": {"equation": "BuCHCH₂ → C₆H₁₁* + H*, by C–H scission, on the face's metal atoms", "doubts": ["Some of these results are doubtful; see the notes after them."], "sort": "scission of one of its C–H bonds on the face's metal atoms", "lengths_at_its_top_Å": {"C–H, parting": 1.69}, "bader_charge_of_the_gas's_atoms_at_its_end_e": -1.09, "barrier_eV": {"r²SCAN+rVV10": 1.33, "rev-vdW-DF2": 1.39, "optB88-vdW": 1.38, "spread": "0.06 eV (5%)"}, "top_eV": {"r²SCAN+rVV10": 0.46, "rev-vdW-DF2": 0.7, "optB88-vdW": 0.52, "spread": "0.24 eV (52%)"}, "vibrations": "calculated", "log10_prefactor_per_second_at_400_C": 12.8, "notes_on_the_results": {"doubts": ["By r²SCAN+rVV10 at 400 °C its H could return within a second, so its rate holds only if that H is carried off."]}}, "log10_rate_of_the_fastest_reaction_per_site_per_second": {"r²SCAN+rVV10": [-2.9, -2.1, -1.6], "rev-vdW-DF2": [-5.1, -3.9, -3.0], "optB88-vdW": [-3.4, -2.5, -1.9], "spread": [2.2, 1.8, 1.4]}, "other_reactions": [{"equation": "BuCHCH₂ → C₆H₁₁* + H*, by C–H scission, with the H going to the face's N", "r²SCAN+rVV10": {"top_eV": 0.28}, "notes_on_the_results": {"doubts": ["At 400 °C its product mostly falls back."]}}], "notes_on_the_results": {"doubts": ["The bound molecule comes within 2.9 Å of its periodic image, so its energy includes that contact."]}}}, "inhibitor_layers": {"TiN(100)": {"form": "a layer of C₆H₁₁ from BuCHCH₂, held by C–Ti bonds (BuCHCH₂ → C₆H₁₁* + ½ H₂)", "doubts": ["Some of these results are doubtful; see the notes after them."], "molecules_in_the_cell": 6, "molecules_per_nm2": 3.4, "height_Å": 6.2, "bonds_to_the_face": {"C–Ti": {"for_each_molecule": 2.0, "mean_Å": 2.41}}, "share_of_the_face_hidden_from_above": 0.97, "widest_opening_from_above_Å": 0.5, "widest_opening_with_one_missing_Å": 1.9, "energy_of_adding_the_first_eV": {"r²SCAN+rVV10": -0.74, "rev-vdW-DF2": -0.48, "optB88-vdW": -0.66, "spread": "0.26 eV (35%)"}, "notes_on_the_results": {"doubts": ["By r²SCAN+rVV10 this form wouldn't be taken up in 100 s at 100 Pa and then stay for a second, between 100 and 300 °C, so the layer may not form.", "At 200 °C, with the inhibitor at 100 Pa and what it gives off at 0.1 Pa, this layer's free energy is about 0.3 eV a cell above that of a layer of 4 molecules, by r²SCAN+rVV10 and a lone molecule's thermal terms. So it would fill only with more of the inhibitor, or less of that gas.", "The program warned of the cell with 2 molecules (density in vacuum).", "The program warned of the cell with 3 molecules (density in vacuum).", "The program warned of the cell with 4 molecules (density in vacuum).", "The program warned of the cell with 5 molecules (density in vacuum).", "The program warned of the cell with 6 molecules (density in vacuum).", "The program warned of the cell with 7 molecules (density in vacuum)."]}}, "Al₂O₃": {"no_layer": "No layer was built, since by r²SCAN+rVV10 the whole molecule leaves within a second even at 100 °C, and no reaction that was found would leave a lasting product within an hour at 1 kPa and up to 400 °C."}}, "precursor_on_a_full_layer": {"TiN(100)": "It wasn't calculated, since this layer isn't shown to stay at any of these temperatures, by any of the methods."}, "precursor_on_a_layer_with_one_molecule_missing": {"TiN(100)": "It wasn't calculated, since this layer isn't shown to stay at any of these temperatures, by any of the methods."}, "run_times": {"about": "Measured hours of all the calculations that this pair draws on, most of which other records share. A card is a GPU.", "programs": ["dft", "dft", "PET-MAD-S 1.6.0", "simple-dftd3 1.7"], "r²SCAN+rVV10": {"core_hours": 986.02}, "rev-vdW-DF2": {"core_hours": 57.5}, "optB88-vdW": {"core_hours": 83.92}, "HSE06-D3(BJ)": {"core_hours": 8.17, "card_hours": 0.08}, "ωB97M-V": {"core_hours": 19.8, "card_hours": 0.03}, "searches, and other runs": {"core_hours": 289.33, "card_hours": 0.15}}}